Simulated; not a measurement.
{"formula": "C15H9BrCl2O", "space_group": "P-1", "property": "relaxed structure and formation energy", "method": {"name": "r²SCAN+rVV10", "program": "dft", "known_error": "On molecular and organic crystals with hydrogen in our tests, none with a Hubbard U, it put 14 formation energies 0.1 eV per atom below their measured enthalpies, and made volumes 5% too small, on average. Its competing phases and elements may have used any of our builds. Put on one zero, their energies agreed within 0.13 meV per atom in nine of ten, but about one magnetic run in fifty ended in another state."}, "notes": ["The hull is built from a list of measured and predicted phases of these elements, in the same method. Most of those were relaxed by a learned potential and then loosely by DFT, which in a few left the potential's cell as it was.", "The formation energy leaves out zero-point energy, which matters with so much hydrogen.", "The cohesive energy is relative to free atoms, and not to free molecules.", "An organic compound can lie far above the hull and still keep, since its bonds change only over high barriers.", "The groups are judged by their atoms' distances, and leave out bonds to metals.", "A label such as C1 counts that element's sites, in the structure's order.", "The formation energy is relative to graphite, H₂ molecules, O₂ molecules, solid Br₂ and Cl₂ molecules.", "Our list of phases has no other structure of this formula, so none was compared.", "In a crystal of molecules, the gap in r²SCAN+rVV10 was typically 35 to 45% narrower than by G₀W₀ in our tests."], "values": {"formation_energy_eV_per_atom": -0.054, "energy_above_hull_meV_per_atom": 230, "cohesive_energy_eV_per_atom": 5.18, "band_gap_eV": 2.22, "gap_is_direct": true, "least_direct_gap_eV": 2.22, "density_g_per_cm3": 1.86, "volume_Å3_per_atom": 11.33, "magnetic_order": "none", "covalent_groups_of_non_metals_per_formula_unit": {"C15H9BrCl2O": 1}, "dimensions_of_bonding": 0, "is_polar": false, "nearest_neighbours_Å": {"C–H": 1.08, "C–O": 1.23, "C–C": 1.35, "C–Cl": 1.72, "C–Br": 1.89}, "neighbours": {"C1": "1 O at 1.23 Å and 2 C at 1.47 and 1.49 Å", "C2 and C7": "2 C at 1.38 to 1.40 Å (120° apart) and 1 Cl at 1.72 Å", "C3 and C10": "3 C at 1.40 to 1.49 Å", "C4, C5, C6, C8, C9, C11, C12, C13 and C15": "1 H at 1.08 to 1.09 Å and 2 C at 1.35 to 1.47 Å (C–C–C 119 to 127°)", "C14": "2 C at 1.39 Å (121° apart) and 1 Br at 1.89 Å", "H1, H2, H3, H4, H5, H6, H7, H8 and H9": "1 C at 1.08 to 1.09 Å", "O": "1 C at 1.23 Å", "Br": "1 C at 1.89 Å", "Cl1 and Cl2": "1 C at 1.72 Å"}, "lowest_mixture_of_other_formulas": [{"formula": "C", "share_of_atoms": 0.5}, {"formula": "CH4", "space_group": "I-43m", "share_of_atoms": 0.179, "formation_energy_eV_per_atom": -0.258, "structure_is_from": "the Materials Project"}, {"formula": "(H3O)Br", "space_group": "R3m", "share_of_atoms": 0.179, "formation_energy_eV_per_atom": -0.827, "structure_is_from": "the Materials Project"}, {"formula": "HCl", "space_group": "Cmc2_1", "share_of_atoms": 0.143, "formation_energy_eV_per_atom": -0.632, "structure_is_from": "the Materials Project"}], "energy_above_that_mixture_meV_per_atom": 230}, "structure": {"cell": {"a": 5.835, "b": 7.466, "c": 14.687, "alpha": 82.67, "beta": 88.97, "gamma": 88.17}, "sites": [["C", "2i", 0.0131, 0.2953, 0.46], ["C", "2i", 0.0427, 0.4863, 0.2112], ["C", "2i", 0.0597, 0.6098, 0.6307], ["C", "2i", 0.0992, 0.3977, 0.2968], ["C", "2i", 0.1134, 0.8387, 0.3883], ["C", "2i", 0.1668, 0.7769, 0.4758], ["C", "2i", 0.1719, 0.4258, 0.802], ["C", "2i", 0.1921, 0.9415, 0.2259], ["C", "2i", 0.276, 0.5257, 0.6448], ["C", "2i", 0.265, 0.9221, 0.3174], ["C", "2i", 0.33, 0.4317, 0.7297], ["C", "2i", 0.3292, 0.0186, 0.1546], ["C", "2i", 0.3824, 0.9327, 0.735], ["C", "2i", 0.4586, 0.919, 0.825], ["C", "2i", 0.4807, 0.9866, 0.3357], ["H", "2i", 0.0626, 0.1778, 0.6318], ["H", "2i", 0.0254, 0.8938, 0.2106], ["H", "2i", 0.2663, 0.3317, 0.3077], ["H", "2i", 0.2183, 0.8794, 0.7207], ["H", "2i", 0.2714, 0.0304, 0.0844], ["H", "2i", 0.341, 0.7788, 0.5002], ["H", "2i", 0.4017, 0.529, 0.5894], ["H", "2i", 0.4943, 0.3619, 0.741], ["H", "2i", 0.4586, 0.0254, 0.5944], ["O", "2i", 0.2186, 0.2776, 0.4781], ["Br", "2i", 0.2723, 0.8095, 0.9219], ["Cl", "2i", 0.2393, 0.3084, 0.9068], ["Cl", "2i", 0.2368, 0.4893, 0.1217]], "relaxed_in": "r²SCAN+rVV10", "before_relaxation": {"source": "a measured one from the Crystallography Open Database", "space_group": "P-1", "cell": {"a": 5.937, "b": 7.737, "c": 14.825, "alpha": 81.35, "beta": 88.18, "gamma": 88.31}, "sites": [["C", "2i", 0.0123, 0.2916, 0.4595], ["C", "2i", 0.0425, 0.4813, 0.212], ["C", "2i", 0.0575, 0.614, 0.6308], ["C", "2i", 0.0964, 0.3937, 0.2964], ["C", "2i", 0.1176, 0.8359, 0.3887], ["C", "2i", 0.1636, 0.7814, 0.4749], ["C", "2i", 0.1655, 0.4325, 0.8006], ["C", "2i", 0.2037, 0.9361, 0.2264], ["C", "2i", 0.2665, 0.5315, 0.6444], ["C", "2i", 0.2691, 0.9178, 0.3167], ["C", "2i", 0.3195, 0.4379, 0.7283], ["C", "2i", 0.3391, 0.0134, 0.1552], ["C", "2i", 0.3876, 0.9365, 0.7362], ["C", "2i", 0.4583, 0.9227, 0.8247], ["C", "2i", 0.4764, 0.983, 0.3342], ["H", "2i", 0.02, 0.192, 0.63], ["H", "2i", 0.065, 0.892, 0.215], ["H", "2i", 0.233, 0.335, 0.304], ["H", "2i", 0.244, 0.9, 0.725], ["H", "2i", 0.292, 0.023, 0.096], ["H", "2i", 0.307, 0.788, 0.496], ["H", "2i", 0.372, 0.535, 0.599], ["H", "2i", 0.46, 0.372, 0.737], ["H", "2i", 0.476, 0.027, 0.607], ["O", "2i", 0.212, 0.2757, 0.4774], ["Br", "2i", 0.272, 0.8142, 0.9208], ["Cl", "2i", 0.2319, 0.3148, 0.9048], ["Cl", "2i", 0.2334, 0.4857, 0.1225]]}}, "measured": ["Measured at an unlisted temperature: a = 5.937 Å, b = 7.737 Å, c = 14.825 Å, α = 81.35°, β = 88.18° and γ = 88.31° (Acta Crystallographica E, 2009; COD 2221562). The relaxed volume is 5.7% smaller. In the measured cell, the relaxed fractional coordinates put every atom but H within 0.08 Å of its measured place, and every H within 0.28 Å. A measured place of H is often rough, above all where it was found with X-rays, which hardly see H and put it too near the atom that it is bonded to."], "notes_on_the_results": {"notes": ["DFT reaches this structure both by itself and after a learned potential has taken the relaxation's first steps. No distortion of lower symmetry was looked for, except any that an order of spins or orbitals brings, so the crystal may be unstable against one.", "Its volume ends 6% smaller than in the measured structure from which it began. The calculation leaves out thermal and zero-point expansion.", "The strongest bonds, judged by their lengths, form separate C₁₅H₉OBrCl₂ groups, and the shortest contact between those is H–H at 2.48 Å. Between atoms other than H it is C–O at 3.28 Å.", "No moments survive from a start with parallel spins.", "The band gap is direct, at the zone-boundary point k = (0.5, 0.5, 0). The conduction bands are as low at the zone-boundary point k = (0.5, 0.5, 0.5), to within 0.01 eV. Here k is in the reciprocal axes of the conventional cell."]}, "run_times": {"relaxation_and_ground_state": ["The learned potential PET-MAD, first guess at the structure, which DFT may not use (56 atoms): 33 s on 4 vCPUs (AMD EPYC).", "r²SCAN+rVV10 single point, 2 runs (56 atoms, 18 k-points, spin-polarised): 9 to 26 s each on 16 vCPUs.", "r²SCAN+rVV10 relaxation, 4 runs (56 atoms): from 14 s (18 k-points, 2 steps) to 44 s (12 k-points, 13 steps) on 16 vCPUs (Intel Xeon), summing to 2.1 min.", "r²SCAN+rVV10 single point with band energies, 2 runs (56 atoms, 18 k-points): 10 s (bands at 45 k-points) and 30 s (bands at 72 k-points) on 16 vCPUs.", "Together these used 56 vCPU-minutes."]}}